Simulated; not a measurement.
{"formula": "Mo3Se4", "space_group": "R-3", "property": "phonon spectrum", "method": {"name": "harmonic phonons by finite displacements in r²SCAN", "program": "The DFT code for the forces and phonopy 4.13 for the interpolation, with our own scripts for the force constants and sums", "known_error": "In our tests on crystals that r²SCAN makes metals without moments, the entropy at 298 K was typically 2% from the measured one and at worst 13% too low (13 crystals), the highest optical frequency at Γ, without any longitudinal shift, typically 4% and at worst 14% (14), and the zone's boundary wasn't tested."}, "notes": ["The force constants are from frozen waves at 4 distinct wavevectors, on a superlattice that is at least 13 Å across. The softest waves were calculated again with more k-points.", "The electrons are smeared by 0.15 eV, which weakens any anomaly that comes from the Fermi surface.", "The sums over the modes are given whether or not the crystal survives to each temperature, and leave out anharmonicity, thermal expansion and the electrons' part.", "The k-points can move a metal's low modes far: in our tests a denser mesh raised one by half in one metal, and made a large imaginary one real in another.", "An instability that the Fermi surface causes between the calculated wavevectors could be missed, as could a weak one to a uniform strain.", "The Debye temperature is that of a Debye spectrum with the same mean frequency, and can lie far from the usual one, which rests on the sound waves.", "Wavevectors q are in the reciprocal axes of the conventional cell."], "caution": "Some of these results are doubtful; see the notes after them.", "structure": {"cell": {"a": 9.731, "c": 11.362}, "sites": [["Mo", "18f", 0.0148, 0.164, 0.3993], ["Se", "6c", 0, 0, 0.2208], ["Se", "18f", 0.0118, 0.3751, 0.25]], "relaxed_in": "r²SCAN", "starting_structure": "a measured one from the Crystallography Open Database"}, "values": {"has_imaginary_modes": false, "highest_frequency_cm-1": 299, "optical_frequencies_at_gamma_cm-1": [74, 81, 81, 94, 94, 106, 106, 116, 121, 121, 126, 143, 143, 145, 145, 159, 161, 179, 179, 185, 190, 190, 199, 199, 200, 200, 203, 220, 227, 231, 233, 233, 244, 249, 249, 278, 278, 285, 299], "frequencies_at_zone_boundary_cm-1": {"q = (1/2, 0, 1/2)": [22, 30, 63, 65, 70, 84, 87, 89, 105, 110, 110, 119, 122, 131, 139, 144, 146, 153, 160, 167, 172, 176, 179, 180, 191, 194, 199, 202, 203, 208, 220, 224, 232, 234, 234, 250, 252, 254, 276, 283, 287, 297], "q = (0, 1/2, 1)": [43, 56, 64, 67, 76, 76, 85, 93, 105, 107, 108, 118, 124, 129, 130, 140, 153, 157, 161, 167, 169, 171, 177, 179, 181, 184, 193, 201, 206, 216, 220, 227, 233, 234, 235, 251, 253, 261, 278, 282, 288, 297], "q = (0, 0, 3/2)": [64, 64, 71, 71, 78, 86, 86, 88, 88, 93, 120, 120, 122, 122, 131, 135, 162, 162, 163, 168, 168, 170, 171, 171, 174, 180, 189, 189, 212, 220, 220, 230, 232, 234, 234, 253, 253, 274, 276, 276, 288, 298]}, "dispersion_cm-1": {"(ζ, 0, 0)": {"ζ = 0": [0, 0, 0, 74, 81, 81, 94, 94, 106, 106, 116, 121, 121, 126, 143, 143, 145, 145, 159, 161, 179, 179, 185, 190, 190, 199, 199, 200, 200, 203, 220, 227, 231, 233, 233, 244, 249, 249, 278, 278, 285, 299], "ζ = 3/4*": [42, 56, 58, 69, 80, 83, 83, 94, 99, 107, 114, 116, 124, 126, 130, 134, 156, 158, 162, 167, 172, 173, 175, 179, 181, 188, 194, 196, 209, 213, 220, 228, 233, 234, 235, 251, 252, 264, 277, 279, 288, 297], "ζ = 3/2": [43, 56, 64, 67, 76, 76, 85, 93, 105, 107, 108, 118, 124, 129, 130, 140, 153, 157, 161, 167, 169, 171, 177, 179, 181, 184, 193, 201, 206, 216, 220, 227, 233, 234, 235, 251, 253, 261, 278, 282, 288, 297]}, "(ζ, ζ, 0)": {"ζ = 0": [0, 0, 0, 74, 81, 81, 94, 94, 106, 106, 116, 121, 121, 126, 143, 143, 145, 145, 159, 161, 179, 179, 185, 190, 190, 199, 199, 200, 200, 203, 220, 227, 231, 233, 233, 244, 249, 249, 278, 278, 285, 299], "ζ = 1/3*": [27, 51, 58, 67, 74, 79, 89, 93, 106, 107, 111, 116, 123, 129, 133, 139, 152, 155, 162, 165, 173, 175, 179, 181, 184, 188, 194, 201, 204, 212, 222, 227, 231, 233, 235, 250, 252, 260, 278, 280, 287, 297], "ζ = 1/2": [43, 56, 64, 67, 76, 76, 85, 93, 105, 107, 108, 118, 124, 129, 130, 140, 153, 157, 161, 167, 169, 171, 177, 179, 181, 184, 193, 201, 206, 216, 220, 227, 233, 234, 235, 251, 253, 261, 278, 282, 288, 297]}, "(0, 0, ζ)": {"ζ = 0": [0, 0, 0, 74, 81, 81, 94, 94, 106, 106, 116, 121, 121, 126, 143, 143, 145, 145, 159, 161, 179, 179, 185, 190, 190, 199, 199, 200, 200, 203, 220, 227, 231, 233, 233, 244, 249, 249, 278, 278, 285, 299], "ζ = 3/4*": [39, 39, 58, 75, 75, 83, 90, 90, 105, 105, 118, 121, 121, 124, 128, 128, 157, 157, 162, 168, 174, 174, 181, 181, 182, 194, 196, 196, 212, 212, 213, 227, 234, 235, 235, 251, 251, 258, 278, 278, 288, 297], "ζ = 3/2": [64, 64, 71, 71, 78, 86, 86, 88, 88, 93, 120, 120, 122, 122, 131, 135, 162, 162, 163, 168, 168, 170, 171, 171, 174, 180, 189, 189, 212, 220, 220, 230, 232, 234, 234, 253, 253, 274, 276, 276, 288, 298]}}, "density_of_states": {"bin_width_cm-1": 20, "percent_of_modes": [0, 2, 4, 7, 7, 8, 9, 6, 13, 10, 7, 11, 6, 5, 6]}, "mean_frequency_cm-1": 168, "mean_frequency_by_element_cm-1": {"Mo": 187, "Se": 155}, "debye_temperature_of_the_mean_frequency_K": 323, "widest_gap_cm-1": 9, "branch_groups": [{"branches": 35, "range_cm-1": [0, 235], "kinetic_energy_percent": {"Se": 61, "Mo": 39}}, {"branches": 6, "range_cm-1": [244, 288], "kinetic_energy_percent": {"Mo": 62, "Se": 38}}, {"branches": 1, "range_cm-1": [297, 299], "kinetic_energy_percent": {"Mo": 65, "Se": 35}}], "zero_point_energy_meV_per_atom": 31.3, "vibrational_free_energy_meV_per_atom": {"50 K": 31, "100 K": 27, "200 K": 8, "298 K": -22, "600 K": -157, "1000 K": -396}, "vibrational_entropy_J_per_K_mol_atoms": {"50 K": 3.8, "100 K": 11.5, "200 K": 24.7, "298 K": 33.8, "600 K": 50.7, "1000 K": 63.3}, "isochoric_heat_capacity_J_per_K_mol_atoms": {"50 K": 7.0, "100 K": 15.6, "200 K": 21.8, "298 K": 23.4, "600 K": 24.6, "1000 K": 24.8}, "isochoric_specific_heat_at_298_K_J_per_g_K": 0.272, "mean_on_site_force_constant_N_per_m": {"Mo": 227, "Se": 131}, "rms_displacement_along_one_axis_at_298_K_Å": null, "rms_displacement_along_one_axis_at_0_K_Å": null, "rms_displacement_by_axis_at_298_K_Å": null}, "measured": ["Measured: Debye temperature 177 K (Chevrel phase, ceramic, calorimetric, nominal Mo6.3Se8 sample, heat pulse calorimetry)."], "ground_state": {"method": "r²SCAN", "program": "dft", "energy_above_hull_meV_per_atom": 38, "magnetic_order": "none"}, "notes_on_the_results": {"notes": ["No mode is imaginary at the wavevectors that were calculated. Between them the interpolation dips to 7i cm⁻¹ in a few modes, which is probably its own error. Calculated directly at q = (1/8, 1/8, 0), where it gave 7i, the lowest mode is 11 cm⁻¹.", "The zone's boundary is listed only where a wave doubles the cell. The softest mode there has 52% of its kinetic energy on Se and 48% on Mo, and moves the atoms mostly perpendicular to c.", "The displacements are unsettled and may be far off, and the sums at 50 to 200 K are less sure than the rest, since they rest on the longest waves, which the interpolation makes too soft.", "It's calculated as a metal, without LO–TO splitting, so if the real crystal has a gap, the top of each band of modes may be too low.", "The dispersion's lines are in the reciprocal axes of the conventional cell, and run from Γ up to the wave that doubles the primitive cell. A point with * is interpolated, which is least sure for the lowest branches, and can make a real mode imaginary. Here the interpolation may well make the lowest modes too soft.", "The remaining notes are on the crystal's structure and ground state.", "Its volume ends 5% larger than in the measured structure from which it began, which is beyond the usual error."]}, "run_times": {"this_property": ["r²SCAN single point, 22 runs: from 19 s (14 atoms, 432 k-points) to 2.0 min (28 atoms, 216 k-points) on 16 vCPUs (AMD EPYC), summing to 39 min.", "r²SCAN single point, 86 runs: from 33 s (14 atoms, 288 k-points) to 10 min (112 atoms, 36 k-points) on 16 vCPUs (AMD EPYC), summing to 5.5 h.", "phonopy, phonon spectrum and thermal properties from given force constants (14 atoms): 2 s on 4 vCPUs (AMD EPYC).", "phonopy, phonon density of states from given force constants (14 atoms): 2 s on 4 vCPUs (AMD EPYC).", "phonopy, phonon dispersion from given force constants (14 atoms): 2 s on 4 vCPUs (AMD EPYC).", "Together these used 98 vCPU-hours."]}}